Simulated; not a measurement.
{"material": "amorphous SiO₂/largely crystalline HfO₂ with an oxide layer of 75% Sr and 25% Li", "family": "dipole layers between amorphous silica and largely crystalline hafnia", "design": {"dopant": "Sr", "codopant": "Li", "share": 25}, "added_cations_1e14_per_cm2": {"Li": 1.81, "Sr": 5.44}, "method": "Learned potentials made this structure. NEP89 quenched the two films, and PET-MAD relaxed them, and then, with every mass set to 25 u, melted the middle of the stack at 5000 K, held it at 3200 K for 4.5 ps, cooled it to 1400 K in 9 ps and then to 100 K, and relaxed it. r²SCAN at 500 eV (PAW, Γ point, dipole correction) then relaxed it for up to 12 steps, towards 0.12 eV/Å. Atoms tagged 0 stayed where the potentials put them, and those tagged 2 moved as one body. The undoped stacks' and crystalline oxides' values were calculated beforehand in the DFT code, with the same PAW files. A threshold shift is the vacuum step of a blank, which is the same stack with a layer of HfO₂, less this stack's.", "check_against_measurements": "This method missed its check: for six elements, differences between mean shifts were 0.32 V off, where 0.25 was allowed and predicting no change gives 0.44. That supports a large change's direction, and not its size. The other quantities are unchecked. No measured shift was compared for Li. Measured with Sr alone, in other stacks: the most negative of five caps of unknown dose (Kirsch et al., Applied Physics Letters, 2008), whose shifts were 0.25 to 0.6 V in size (Sivasubramani et al., VLSI Symposium 2007).", "limits": "There is no silicon channel, gate metal or fixed charge, and the layer was put at the interface by hand. The potentials have no explicit long-range electrostatics. PET-MAD's energies favour large dipoles more than r²SCAN's do, so it probably exaggerates differences between layers. The slab's free faces can set its gap. The melt's height is fixed by an assumed volume for each oxide, which the added thickness mostly repeats.", "note": "This is one small glass. Its step scatters from glass to glass by 0.6 to 1.2 V, depending on the layer, so only the mean of many is a prediction. A state's shares are as the DFT code divides it among the atoms, and another division would give other shares.", "zero_of_the_shifts": "The blank only adds HfO₂ to HfO₂, which should shift nothing, yet its vacuum step lies 0.26 ± 0.05 V from that of the stack with no layer, for an unknown cause. So the zero of these shifts is unsure by about that much, and those from the blank were mostly more negative than the measured ones.", "threshold_shift_of_all_cells_V": {"mean": -1.219, "standard_error": 0.075, "cells": 128, "mean_from_the_stack_with_no_layer": -0.954}, "r2SCAN": {"vacuum_step_hafnia_less_silica_eV": -0.085, "slab_gap_eV": 3.594, "highest_filled_state_shares": {"O": 0.95, "Si": 0.0, "Hf": 0.04, "Li": 0.0, "Sr": 0.01}, "lowest_empty_state_shares": {"O": 0.55, "Si": 0.37, "Hf": 0.0, "Li": 0.01, "Sr": 0.07}, "threshold_shift_V": -0.97, "largest_force_left_eV_per_angstrom": 0.615, "dopants": {"Li": {"effective_coordination_number": 2.96, "oxygen_bond_angstrom": 1.89, "share_of_its_oxygens_on_Si": 0.86, "share_of_its_oxygens_on_Hf": 0.43}, "Sr": {"effective_coordination_number": 4.81, "oxygen_bond_angstrom": 2.51, "share_of_its_oxygens_on_Si": 0.72, "share_of_its_oxygens_on_Hf": 0.44}}, "Si_O_Si_bridges": 40, "oxygens_on_one_Si": 16, "O_O_bonds": 0}, "structure_from_the_learned_potentials": {"cell_angstrom": [10.5, 10.5, 29.0], "elements": "O Si O O O Si Si Si Si O O Si O O Si O O Si O O O Si O O O O O Si Si Si O O O O O Si O Si O Si O O O Si Si O O O Si Si O O Si O Si O O O O O O Si O O Si O O O O O O Si Hf O O Hf O Hf O Hf O O Hf O Hf O O O O O Hf Hf Hf O O Hf O O O Hf O Hf O Hf O O O O Hf Hf Hf Hf O Hf O O O Hf O O O O O Hf O Hf O O O O Hf O O O O Hf O O O O O Hf O O Li O Sr Li O O O Sr Sr O Sr Sr O Sr O", "tags": "000101101000011110101101111000110100010111000001100111101000011001010111222211211122221111112221221122221111221112222112212122111112211121222211111111111111111", "positions_angstrom": [[9.705, 2.914, 5.426], [5.353, 4.503, 6.837], [2.316, 9.972, 5.95], [5.433, 3.877, 10.683], [0.91, 6.389, 7.766], [7.898, 8.829, 16.227], [5.486, 8.862, 10.937], [0.956, 6.766, 6.167], [2.851, 7.41, 11.562], [6.154, 0.969, 8.032], [7.594, 1.298, 5.864], [10.492, 2.656, 8.576], [0.578, 3.699, 7.481], [8.949, 7.45, 10.69], [4.218, 3.723, 9.525], [1.697, 7.015, 10.365], [2.002, 10.124, 10.442], [9.18, 1.547, 6.202], [5.138, 10.426, 10.458], [6.654, 5.392, 6.457], [5.07, 6.305, 13.943], [2.072, 10.251, 12.098], [1.204, 1.643, 8.954], [3.033, 0.911, 12.598], [9.977, 0.218, 10.266], [2.351, 8.643, 12.508], [7.915, 3.855, 11.268], [7.882, 5.614, 7.463], [3.874, 9.891, 6.487], [2.011, 6.292, 8.952], [2.69, 6.628, 15.019], [6.602, 8.548, 9.809], [5.508, 2.968, 6.32], [2.912, 6.037, 12.414], [10.183, 0.298, 5.853], [0.75, 9.684, 6.416], [4.953, 0.424, 5.784], [7.697, 7.352, 9.75], [9.308, 1.839, 7.801], [3.567, 5.745, 13.984], [10.366, 4.843, 12.034], [3.406, 4.124, 14.146], [0.666, 5.363, 5.344], [6.073, 1.426, 6.466], [3.725, 6.947, 6.649], [9.153, 5.271, 6.618], [5.13, 4.514, 8.458], [2.779, 4.628, 9.597], [9.549, 3.679, 11.342], [10.303, 4.247, 6.159], [4.221, 5.457, 6.192], [10.025, 3.551, 9.794], [0.86, 0.107, 9.404], [10.069, 2.271, 12.013], [6.892, 4.544, 10.169], [3.804, 10.355, 8.051], [7.129, 2.337, 15.282], [2.442, 7.147, 5.713], [4.506, 8.368, 6.412], [0.769, 9.697, 8.049], [0.193, 8.203, 5.95], [9.758, 0.627, 11.86], [5.968, 8.927, 12.446], [7.91, 7.113, 8.113], [4.909, 0.551, 9.001], [0.529, 10.445, 12.658], [7.689, 4.542, 8.684], [4.159, 2.1, 9.327], [3.37, 6.848, 8.246], [4.184, 7.88, 10.785], [6.763, 6.13, 10.462], [7.556, 3.578, 16.249], [0.892, 6.515, 23.218], [0.884, 2.512, 21.649], [0.892, 5.038, 21.834], [4.39, 1.261, 23.23], [7.865, 7.652, 15.192], [2.686, 10.111, 18.039], [2.642, 5.364, 23.65], [0.945, 2.202, 19.49], [7.774, 8.482, 17.876], [2.646, 8.894, 19.904], [6.14, 3.924, 22.124], [6.142, 0.112, 23.656], [0.889, 1.257, 23.229], [7.888, 10.291, 21.835], [6.114, 1.095, 19.799], [2.655, 3.666, 20.022], [2.622, 6.349, 19.829], [7.892, 5.75, 18.192], [6.027, 4.896, 18.313], [4.392, 2.218, 19.516], [7.891, 6.513, 23.22], [4.387, 7.761, 21.642], [0.89, 10.293, 21.828], [9.788, 4.868, 18.143], [2.639, 2.554, 23.604], [7.886, 2.514, 21.644], [9.697, 1.12, 19.787], [9.782, 10.145, 18.299], [6.143, 7.804, 23.597], [7.89, 1.262, 23.228], [4.391, 10.289, 21.841], [2.64, 3.922, 22.128], [9.533, 3.636, 19.791], [6.277, 4.605, 16.229], [2.692, 1.134, 19.651], [6.079, 6.381, 19.787], [6.14, 9.176, 22.125], [9.64, 9.178, 22.114], [6.113, 10.139, 18.321], [2.619, 4.922, 18.412], [7.947, 0.628, 18.084], [4.391, 6.508, 23.225], [2.634, 7.806, 23.595], [9.633, 2.558, 23.606], [7.886, 7.764, 21.635], [0.91, 7.501, 19.501], [9.728, 6.357, 19.708], [9.642, 5.369, 23.648], [4.39, 5.037, 21.834], [2.787, 9.684, 16.136], [9.641, 7.809, 23.585], [4.371, 7.508, 19.554], [4.387, 2.51, 21.645], [2.639, 9.175, 22.12], [9.066, 4.16, 16.31], [1.028, 3.588, 18.021], [9.282, 9.725, 16.236], [6.193, 8.903, 19.979], [7.908, 7.32, 19.558], [9.642, 0.114, 23.646], [6.141, 5.362, 23.648], [9.616, 8.882, 19.922], [4.49, 8.826, 18.049], [7.891, 2.14, 19.553], [2.636, 0.112, 23.649], [0.951, 6.088, 17.861], [7.89, 5.041, 21.832], [0.893, 7.763, 21.631], [6.137, 2.555, 23.599], [9.639, 3.926, 22.129], [6.086, 3.66, 19.988], [7.353, 3.137, 17.869], [7.916, 0.838, 16.088], [0.901, 0.8, 17.93], [4.635, 7.973, 15.746], [10.376, 6.521, 11.206], [8.338, 0.312, 12.42], [4.501, 0.89, 17.823], [4.325, 6.118, 17.927], [7.212, 6.84, 13.095], [1.003, 8.354, 15.435], [6.568, 9.827, 16.145], [2.041, 3.409, 12.305], [6.227, 0.781, 12.921], [4.236, 3.586, 17.98], [4.595, 2.717, 15.778], [0.887, 8.774, 17.942]]}, "structure_after_r2SCAN": {"cell_angstrom": [10.5, 10.5, 29.0], "elements": "O Si O O O Si Si Si Si O O Si O O Si O O Si O O O Si O O O O O Si Si Si O O O O O Si O Si O Si O O O Si Si O O O Si Si O O Si O Si O O O O O O Si O O Si O O O O O O Si Hf O O Hf O Hf O Hf O O Hf O Hf O O O O O Hf Hf Hf O O Hf O O O Hf O Hf O Hf O O O O Hf Hf Hf Hf O Hf O O O Hf O O O O O Hf O Hf O O O O Hf O O O O Hf O O O O O Hf O O Li O Sr Li O O O Sr Sr O Sr Sr O Sr O", "tags": "000101101000011110101101111000110100010111000001100111101000011001010111222211211122221111112221221122221111221112222112212122111112211121222211111111111111111", "positions_angstrom": [[9.705, 2.914, 5.426], [5.353, 4.503, 6.837], [2.316, 9.972, 5.95], [5.378, 3.962, 10.695], [0.91, 6.389, 7.766], [8.021, 9.408, 15.409], [5.479, 8.837, 10.953], [0.956, 6.766, 6.167], [2.819, 7.482, 11.508], [6.154, 0.969, 8.032], [7.594, 1.298, 5.864], [10.492, 2.656, 8.576], [0.578, 3.699, 7.481], [9.097, 7.484, 10.576], [4.195, 3.747, 9.53], [1.686, 7.102, 10.306], [2.046, 10.132, 10.407], [9.18, 1.547, 6.202], [5.156, 10.401, 10.433], [6.654, 5.392, 6.457], [4.821, 6.561, 13.605], [2.14, 10.35, 12.05], [1.204, 1.643, 8.954], [3.056, 1.073, 12.456], [10.002, 0.188, 10.247], [2.49, 8.759, 12.492], [7.825, 3.665, 11.18], [7.882, 5.614, 7.463], [3.874, 9.891, 6.487], [2.011, 6.292, 8.952], [2.637, 6.543, 15.129], [6.645, 8.508, 9.888], [5.508, 2.968, 6.32], [2.579, 6.177, 12.421], [10.183, 0.298, 5.853], [0.75, 9.684, 6.416], [4.953, 0.424, 5.784], [7.778, 7.35, 9.763], [9.308, 1.839, 7.801], [3.424, 5.854, 13.873], [10.185, 4.804, 12.048], [3.336, 4.242, 13.934], [0.666, 5.363, 5.344], [6.073, 1.426, 6.466], [3.725, 6.947, 6.649], [9.153, 5.271, 6.618], [5.13, 4.514, 8.458], [2.751, 4.66, 9.578], [9.455, 3.606, 11.328], [10.303, 4.247, 6.159], [4.221, 5.457, 6.192], [10.031, 3.534, 9.806], [0.88, 0.1, 9.393], [10.004, 2.211, 11.996], [6.874, 4.534, 10.156], [3.804, 10.355, 8.051], [7.346, 2.828, 14.482], [2.442, 7.147, 5.713], [4.506, 8.368, 6.412], [0.769, 9.697, 8.049], [0.193, 8.203, 5.95], [9.784, 0.557, 11.84], [5.855, 8.969, 12.48], [7.91, 7.113, 8.113], [4.909, 0.551, 9.001], [0.599, 10.45, 12.626], [7.689, 4.542, 8.684], [4.179, 2.117, 9.33], [3.37, 6.848, 8.246], [4.196, 7.829, 10.748], [6.901, 6.103, 10.527], [7.716, 4.11, 15.411], [0.918, 7.148, 22.341], [0.91, 3.146, 20.773], [0.918, 5.671, 20.957], [4.416, 1.894, 22.353], [8.307, 8.122, 14.574], [2.685, 10.7, 17.212], [2.668, 5.998, 22.773], [1.016, 2.9, 18.603], [7.759, 9.132, 17.04], [2.693, 9.509, 19.04], [6.165, 4.557, 21.247], [6.168, 0.746, 22.779], [0.914, 1.891, 22.352], [7.914, 10.925, 20.958], [6.124, 1.722, 18.924], [2.702, 4.332, 19.065], [2.648, 6.981, 18.763], [7.931, 6.418, 17.289], [6.098, 5.529, 17.453], [4.385, 2.894, 18.647], [7.916, 7.147, 22.343], [4.413, 8.395, 20.765], [0.916, 10.926, 20.951], [9.793, 5.501, 17.318], [2.665, 3.188, 22.727], [7.911, 3.148, 20.767], [9.746, 1.779, 18.938], [9.83, 10.814, 17.497], [6.168, 8.437, 22.721], [7.915, 1.896, 22.351], [4.417, 10.922, 20.964], [2.666, 4.556, 21.251], [9.565, 4.265, 18.938], [6.48, 5.17, 15.26], [2.72, 1.765, 18.794], [6.138, 6.981, 18.958], [6.166, 9.809, 21.249], [9.665, 9.812, 21.237], [6.153, 10.749, 17.49], [2.652, 5.654, 17.241], [7.975, 1.258, 17.222], [4.417, 7.142, 22.348], [2.66, 8.44, 22.718], [9.658, 3.192, 22.729], [7.912, 8.397, 20.758], [0.906, 8.1, 18.678], [9.725, 6.962, 18.929], [9.667, 6.002, 22.771], [4.415, 5.671, 20.958], [2.681, 10.108, 15.342], [9.666, 8.443, 22.708], [4.427, 8.118, 18.671], [4.413, 3.144, 20.768], [2.665, 9.808, 21.243], [9.193, 4.747, 15.441], [1.049, 4.278, 17.112], [9.37, 10.347, 15.466], [6.215, 9.523, 19.118], [7.937, 7.946, 18.712], [9.667, 0.748, 22.769], [6.166, 5.996, 22.771], [9.605, 9.511, 19.075], [4.544, 9.446, 17.169], [7.917, 2.748, 18.713], [2.661, 0.746, 22.772], [0.81, 6.804, 16.981], [7.916, 5.675, 20.956], [0.918, 8.397, 20.754], [6.163, 3.188, 22.722], [9.664, 4.559, 21.252], [6.13, 4.284, 19.106], [7.418, 3.764, 17.014], [8.206, 1.389, 15.246], [0.949, 1.469, 17.065], [4.507, 8.64, 14.843], [10.375, 6.482, 11.255], [8.396, 0.164, 12.401], [4.517, 1.482, 16.961], [4.502, 6.764, 17.051], [7.159, 6.623, 13.209], [0.827, 8.587, 14.874], [6.671, 10.353, 15.154], [1.84, 3.395, 12.352], [6.336, 0.849, 12.769], [4.326, 4.23, 17.064], [4.865, 2.991, 15.123], [0.884, 9.433, 17.181]]}, "run_times": ["melt and quench of 2 cells with the learned potential PET-MAD, 64 runs (159 atoms): 2,457 to 6,247 s each on 4 vCPUs (AMD EPYC, Intel Xeon).", "r²SCAN relaxation, 128 runs (159 atoms): 148 to 805 s each on 16 vCPUs (AMD EPYC, Intel Xeon).", "HSE06 single point, 4 runs (159 atoms): 485 to 818 s each on 16 vCPUs (AMD EPYC, Intel Xeon)."]}